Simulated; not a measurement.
{"formula": "TiSnSb", "space_group": "Fddd", "property": "a calculation that gave no result", "of": {"calculation": "a search for hops in a learned potential", "settings": {"ion": "Sb", "by": "vacancy"}}, "method": {"name": "a search for hops in a learned potential, for the crystal as relaxed in r²SCAN", "program": "UPET 0.3.1, and the DFT code"}, "notes": ["The remaining notes are on the crystal's structure and ground state.", "r²SCAN puts grey tin, the reference for Sn, about 0.1 eV per atom too far below white tin, the metal (against the real difference in Mehl et al., arXiv:2010.07168). So a metal's formation energy can be about 0.1 eV too high for each Sn atom, as our fit to measured intermetallics also finds, with a wide scatter. That changes its energy above the hull only where elemental Sn is a competing phase."], "structure": {"origin_choice": 2, "cell": {"a": 5.473, "b": 9.809, "c": 19.508}, "sites": [["Ti", "16g", 0.125, 0.125, 0.2514], ["Sn", "16f", 0.125, 0.2917, 0.125], ["Sb", "16g", 0.125, 0.125, 0.548]], "relaxed_in": "r²SCAN", "starting_structure": "a measured one from the Crystallography Open Database"}, "ground_state": {"method": "r²SCAN", "program": "dft", "energy_above_hull_meV_per_atom": 49, "magnetic_order": "none"}, "notes_on_the_results": {"notes": ["No barrier is given for Sb by vacancies, since the lowest path that was found between Sb's own sites needs a hop of 3.38 Å, while Ti's lie 2.90 Å from them, so that a cycle of jumps through those, which isn't tried, may be lower. So DFT had no sound path to calculate. The search ran in the learned potential PET-MAD, in a supercell of 96 atoms that repeats every 10.9 Å, with the crystal's lattice held. The vacancy and its saddles were then relaxed again in a cell of 288 atoms (19.1 Å), whose energies are given. Energies are counted from the vacancy's lowest form. The hops are one of 3.38 Å, with its saddle at 0.30 eV; one of 3.00 Å along c, at 0.95 eV. As the potential relaxes them, without DFT, the hops that it followed to a saddle cross the crystal along ⟨110⟩ at 0.30 eV, which fails a check and may be far off. That figure doesn't count as a value. Every barrier, place, length and energy here, but the perfect crystal's, comes from structures that the learned potential relaxed and DFT didn't. Within one search, any second potential only recalculates the energies, with no atom moved, and its figures aren't given here."]}, "run_times": {"this_calculation": ["The learned potential PET-MAD, relaxations and nudged elastic bands for a vacancy's hops, then single points of the smaller cell in PET-OMat (95 atoms, at least 2 paths, minima and saddles relaxed again with 287 atoms): 2.5 min on 16 vCPUs (AMD EPYC)."]}}